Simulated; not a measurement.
{"formula": "Mn5AuS8", "space_group": "F-43m", "property": "band gap", "method": {"name": "HSE06, without phonons or spin–orbit coupling", "program": "dft", "known_error": "In our tests HSE06 and r²SCAN disagreed on which magnets are half-metals, as on Co₂MnSi and Co₂FeSi, and we have no test of one spin's gap against measurement."}, "notes": ["HSE06 exaggerates a metal's splitting of the spins, and can make a half-metal of one that really has no such gap, or no moments.", "The calculation keeps the crystal's symmetry, so it could miss a gap that needs orbitals or charges to order, or atoms to pair.", "The remaining notes are on the crystal's structure and ground state.", "Without a U, r²SCAN can turn an insulating sulfide or selenide with moments into a metal, as r²SCAN did GaV₄S₈ in our tests, though most such metals had no gap in HSE06 either.", "r²SCAN can give a metal moments that are too large, or that the real one lacks, and can choose the wrong order.", "r²SCAN's large moments on Mn made several metals' volumes over 5% too large in our tests."], "caution": "The crystal's structure or ground state is in some doubt; see the notes after the results.", "structure": {"cell": {"a": 10.16}, "sites": [["Mn", "4a", 0, 0, 0], ["Mn", "16e", 0.6257, 0.6257, 0.6257], ["Au", "4c", 0.25, 0.25, 0.25], ["S", "16e", 0.3875, 0.3875, 0.3875], ["S", "16e", 0.8656, 0.8656, 0.8656]], "relaxed_in": "r²SCAN", "starting_structure": "a calculated one from the Alexandria database"}, "values": {"band_gap_eV": 0.0, "gap_of_one_spin_eV": 1.65}, "ground_state": {"method": "r²SCAN", "program": "dft", "energy_above_hull_meV_per_atom": 34, "band_gap_eV": 0.0, "band_gap_with_spin_orbit_eV": 0.0, "magnetic_order": "ferrimagnetic"}, "notes_on_the_results": {"notes": ["It is a half-metal in HSE06: the minority spin has a gap of 1.65 eV, with the Fermi level about 0.4 eV above the gap's lower edge.", "In r²SCAN it is a half-metal too.", "The remaining notes are on the crystal's structure and ground state.", "The Mn ions lie on a symmetry axis and, by a rough count from the net moment, may have their d level partly filled, and no run started from a Jahn–Teller distortion that alternates from ion to ion. So r²SCAN could have missed a gap that needs such a distortion, or an order of the orbitals or charges."]}, "run_times": {"this_property": ["HSE06 single point with band energies, 2 runs (14 atoms, 4×4×4 k-mesh, bands at 1 k-point, spin-polarised): 53 to 55 s each on 16 vCPUs (AMD EPYC).", "PBEsol+U single point, 2 runs (14 atoms, 2×2×2 k-mesh, spin-polarised): 6 s each on 4 vCPUs (AMD EPYC).", "PBEsol+U search for the lowest filling of the orbitals (14 atoms, 2×2×2 k-mesh, spin-polarised, light settings): 9 s on 4 vCPUs (AMD EPYC).", "Together these used 30 vCPU-minutes."]}}